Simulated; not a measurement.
{"formula": "La6BO6N3", "space_group": "Cmcm", "property": "vacancy", "of": {"defect": "La vacancy", "site": ["La", "4c", 0, 0.0479, 0.25], "charge": 0}, "method": {"name": "r²SCAN supercell, relaxed in a fixed cell", "program": "dft", "known_error": "In 25 pure metals the vacancy's energy was 0.3 eV from the measured one on average and up to 1.1 eV off, and five vacancies other than O's in compounds with a gap were 0.2 to 1.1 eV too low; no alloy or metallic compound was checked, and of magnetic compounds only two oxides, whose O vacancies were 0.3 and 0.9 eV too high."}, "notes": ["It is in a supercell of 96 atoms that repeats every 11.0 Å.", "In the compound the chemical potential of La is at most its element's, and wherever it is lower, the vacancy costs less by as much.", "Only the neutral defect was calculated, though in a crystal with a gap a charged one may cost less.", "An element's sites are numbered in the order in which the structure lists them.", "The remaining notes are on the crystal's structure and ground state.", "The gap in r²SCAN is typically 20 to 30% too narrow, by our tests."], "caution": "Some of these results are doubtful; see the notes after them.", "structure": {"cell": {"a": 3.671, "b": 25.01, "c": 10.969}, "sites": [["La", "4c", 0, 0.0479, 0.25], ["La", "4c", 0, 0.8009, 0.25], ["La", "8f", 0, 0.1872, 0.0689], ["La", "8f", 0, 0.4322, 0.0659], ["B", "4c", 0, 0.6406, 0.25], ["O", "4a", 0, 0, 0], ["O", "4c", 0, 0.4873, 0.25], ["O", "8f", 0, 0.1235, 0.6069], ["O", "8f", 0, 0.2827, 0.0916], ["N", "4c", 0, 0.6993, 0.25], ["N", "8f", 0, 0.389, 0.6341]], "relaxed_in": "r²SCAN", "starting_structure": "a measured one from the Crystallography Open Database"}, "values": {"formation_energy_with_its_atom_put_in_its_element_eV": 8.82, "the_same_with_no_atom_moved_eV": 11.36, "element_as": "double hcp La (space group P6_3/mmc)", "change_of_net_moment_muB": null}, "ground_state": {"method": "r²SCAN", "program": "dft", "energy_above_hull_meV_per_atom": 0, "magnetic_order": "none"}, "notes_on_the_results": {"notes": ["Of the sites that DFT relaxed, the cheapest is La1.", "Relaxing moves the nearest atoms: 2 O by 0.39 Å outwards; 4 N by 0.20 Å outwards. The distances that shorten by 0.4 Å or more, to under 3.6 Å, are 2 La–O from 2.99 to 2.54 Å.", "It has no moment in this cell, where both spins share an odd number of electrons equally, though a lone vacancy would have at least one unpaired. A state with 3.0 μB lies 0.18 eV lower in this cell. It was set aside, since it lies higher once each has its estimated correction for band filling. That estimate is rough for such a vacancy, so its moment is unsure. The crystal's gap in r²SCAN is 1.37 eV, and the vacancy leaves 3.0 holes in the valence band or near it. Electrons or holes crowd the band of so small a cell, and an estimate of that, 0.28 eV, has been taken off the energy. Even so, the vacancy's energy can lie 0.5 eV from a lone one's.", "Many real oxides, nitrides and halides trap a hole on one or two anions beside a cation's vacancy, and a functional without exact exchange tends to spread it. So such a vacancy's empty levels may lie much deeper in the gap, and nothing here shows that it is a shallow acceptor.", "A learned potential (PET-OMat) gave DFT its first guesses. It finds the crystal itself ready to distort, which may be its own error, so it didn't look for other minima, and one may be lower. From the undistorted crystal, DFT reached the same energy. 23 further starting structures for DFT, on three of the sites, had a new bond between two of the vacancy's anions, or one anion moved into the empty site. Those gave no clearly lower form. Also relaxed: La4 from its first guess, 0.33 eV higher (its largest move is O's 0.66 Å and its shortest new contact is N–N at 1.70 Å); La1 from a starting structure with bonded anions, 0.42 eV higher (its largest move is O's 0.51 Å and its shortest new contact is N–N at 1.75 Å); La4 from a starting structure with an anion in the empty site, 0.35 eV higher (its largest move is N's 0.57 Å and its shortest new contact is N–N at 1.71 Å); La1 from a starting structure with bonded anions, 0.46 eV higher; La3 from its first guess, 0.46 eV higher; La4 from a starting structure with an anion in the empty site, 0.50 eV higher; La4 from a starting structure with bonded anions, 0.57 eV higher; La2, 0.60 eV higher; La1 from a starting structure with an anion in the empty site, 0.79 eV higher; La3 from a starting structure with bonded anions, 0.87 eV higher; La4 from a starting structure with an anion in the empty site, 1.11 eV higher; La3 from a starting structure with bonded anions, 1.34 eV higher; and 9 more."]}, "run_times": {"this_property": ["The learned potential PET-OMat, relaxations of a supercell with a vacancy (95 atoms, 4 defect positions): 2.6 min on 16 vCPUs (AMD EPYC).", "r²SCAN relaxation in a fixed cell, 65 runs (6 k-points): from 42 s (96 atoms, 6 steps) to 5.6 min (95 atoms, spin-polarised, 17 steps) on 16 vCPUs (AMD EPYC), summing to 2.5 h.", "r²SCAN single point, 78 runs: from 25 s (95 atoms, 6 k-points) to 2.8 min (95 atoms, 6 k-points, spin-polarised) on 16 vCPUs (AMD EPYC), summing to 98 min.", "r²SCAN single point (32 atoms, 18 k-points): 33 s on 4 vCPUs (AMD EPYC).", "r²SCAN single point, 2 runs (95 atoms, 6 k-points, spin-polarised): 4.0 to 17 min each on 4 vCPUs (Intel Xeon).", "Together these used 69 vCPU-hours.", "Its runs, timed or not, include those on the perfect crystal, but not any shared ones behind its element's energy."]}}